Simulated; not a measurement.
{"formula": "KP3O8", "space_group": "P-3", "property": "band gap", "method": {"name": "HSE06, without phonons or spin–orbit coupling, but for the values that name the coupling", "program": "dft"}, "structure": {"cell": {"a": 4.516, "c": 8.42}, "sites": [["K", "1a", 0, 0, 0], ["P", "1b", 0, 0, 0.5], ["P", "2d", "1/3", "2/3", 0.3144], ["O", "2d", "1/3", "2/3", 0.139], ["O", "6g", 0.0425, 0.3214, 0.3818]], "relaxed_in": "r²SCAN", "starting_structure": "a calculated one from the Alexandria database"}, "values": {"band_gap_eV": 7.28, "gap_type": "indirect", "valence_top_at": "A", "conduction_bottom_at": "Γ", "least_direct_gap_eV": 7.42, "least_direct_gap_at": "Γ", "band_gap_with_spin_orbit_eV": 7.27}, "ground_state": {"method": "r²SCAN", "program": "dft", "energy_above_hull_meV_per_atom": 11, "band_gap_eV": 6.06, "magnetic_order": "none"}, "notes_on_the_results": {"notes": ["The gap with spin–orbit coupling is HSE06's, less the 0.01 eV that the coupling takes from the gap in r²SCAN on this structure."], "on_the_method": {"known_error": "In our tests on 19 crystals other than halides to which it gave over 6 eV, HSE06 missed the measured gap, mostly an edge of absorption, by 0.65 eV on average, and was usually too narrow."}}, "run_times": {"this_property": ["HSE06 single point with band energies (12 atoms, 48 k-points, bands at 3 k-points): 11 s on 16 vCPUs (AMD EPYC).", "r²SCAN+SOC single point with band energies (12 atoms, 75 k-points, with a search for the band edges over many further k-points): 5 s on 16 vCPUs (AMD EPYC).", "Together these used 4.3 vCPU-minutes.", "Of these, the runs added for a study of the band edges with spin–orbit coupling (methods run: r²SCAN+SOC) used 80 vCPU-seconds.", "A calculation may also rest on runs that weren't added for it."]}}